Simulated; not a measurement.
{"formula": "LaYGa4", "space_group": "I-4m2", "property": "orbital make-up of the electronic states", "method": {"name": "r²SCAN, with Löwdin's projections of the states", "program": "our DFT code", "known_error": "In our tests on 61 crystals, our DFT code and VASP agreed within 0.05 eV on a centre and 1 point on a share nine times in ten, but another choice of orbitals often changes a share by 10 to 60% of itself, and typically moves a centre by 0.1 eV, or by 0.3 for an early metal's d and 0.7 for a metal's p."}, "notes": ["Our DFT code projects the states on free atoms' orbitals, made orthogonal by Löwdin's method, and our own script averages over energy, so counts and shares are approximate.", "A shell's centre is the mean energy of the middle 80% of its filled states, over all its element's atoms, and its marks are the means around their 10% and 90% points. Its count includes its share of the bonds, so a formally empty shell has one too.", "Energies are from the Fermi level, and states are counted down to −12 eV, or −17 for La 5d, Y 4d, Ga 4s and Ga 4p. A shell may have gaps between its marks, so its centre is a mean and needn't be a level. Weight in a distant band can pull a mark far out, and the centre too.", "Densities of states are of both spins, and are converged to about 5%, except beside narrow peaks and in dips. Those at the Fermi level are averaged over about 0.1 eV, so beside a steep edge they take in its tail.", "The rest of the states lies in shells that aren't named, such as most elements' outer s, or in no orbital, as between the atoms. Most metals' empty p shells aren't projected on, so their neighbours' counts and shares take in part of that weight.", "The d shells of La and Y are wide enough to take in part of the neighbours' states, so their weight in the filled states and at the Fermi level can be too high.", "The f shell of La is empty in the free atom, so its count is mixed in from other states, and its weight in the filled states and at the Fermi level depends much on the projection."], "values": {"filled_shells": {"La 5d": {"electrons_per_atom": 2.1, "centre_eV": -1.9, "lower_mark_eV": -6.9, "upper_mark_eV": -0.2}, "La 4f": {"electrons_per_atom": 0.1, "centre_eV": -1.46, "lower_mark_eV": -4.9, "upper_mark_eV": -0.2}, "Y 4d": {"electrons_per_atom": 1.9, "centre_eV": -1.74, "lower_mark_eV": -6.7, "upper_mark_eV": -0.2}, "Ga 4s": {"electrons_per_atom": 1.0, "centre_eV": -6.84, "lower_mark_eV": -8.9, "upper_mark_eV": -3.3}, "Ga 4p": {"electrons_per_atom": 2.3, "centre_eV": -2.57, "lower_mark_eV": -7.2, "upper_mark_eV": -0.5}}, "states_at_the_fermi_level_per_eV_per_atom": 0.5, "mean_states_per_eV_per_atom_in_ranges_from_the_fermi_level": {"−1.5 to 0 eV": 0.64, "−0.3 to 0 eV": 0.59, "0 to 0.3 eV": 0.42, "0 to 1.5 eV": 0.28}, "shares_at_the_fermi_level_percent": {"Ga 4p": 37, "La 5d": 29, "Y 4d": 28, "La 4f": 2, "Ga 4s": 2, "the rest": 2}, "states_at_the_fermi_level_per_eV_per_atom_of_its_element": {"La 5d": 0.87, "La 4f": 0.073, "Y 4d": 0.83, "Ga 4s": 0.013, "Ga 4p": 0.28}}, "structure": {"cell": {"a": 4.262, "c": 14.757}, "sites": [["La", "2a", 0, 0, 0], ["Y", "2c", 0, 0.5, 0.25], ["Ga", "4e", 0, 0, 0.415], ["Ga", "4f", 0, 0.5, 0.6685]], "relaxed_in": "r²SCAN", "starting_structure": "a calculated one from the Alexandria database"}, "ground_state": {"method": "r²SCAN", "program": "our DFT code", "energy_above_hull_meV_per_atom": 26, "magnetic_order": "none"}, "notes_on_the_results": {"notes": ["Within 1.5 eV of the Fermi level the density of states, per eV and atom and averaged over about 0.1 eV, is highest (0.89) at −0.50 eV. It stays above half of that from −2.18 to +0.08 eV, which reaches beyond those 1.5 eV. Within 1.5 eV of the Fermi level it is lowest (0.064) at +1.15 eV."]}, "run_times": {"this_property": ["Our DFT code, r²SCAN single point with density of states (6 atoms, 9×9×9 k-mesh, 16×16×16 k-mesh for the density of states): 23 s on 16 vCPUs (AMD EPYC)."]}}